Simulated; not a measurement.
{"formula": "KAl2(PO4)2(OH)·4H2O", "space_group": "Pba2", "property": "surface energy and band edges", "of": {"face": "(2 1 0)", "terminations": ["H, with H at 0.25 Å, O2H (out of AlO4H) at 0.73 Å, KOH at 1.11 Å, H at 1.20 Å, H at 1.35 Å, AlO2 (out of AlO4H) at 1.54 Å, O at 1.66 Å, Al at 1.85 Å and O2H at 2.36 Å beneath it as cut", "H, with H at 0.25 Å, O2H (out of AlO4H) at 0.73 Å, H at 1.20 Å, H at 1.35 Å, AlO2 (out of AlO4H) at 1.54 Å, O at 1.66 Å, Al at 1.85 Å and O2H at 2.36 Å beneath it as cut"]}, "method": {"name": "r²SCAN+rVV10 on a slab", "program": "dft"}, "notes": ["The cut isn't flat, but goes round some atoms.", "The slab's two sides differ, so its energy and stress are their means, and any pair of numbers is in the order of the terminations.", "The slab is bare and stoichiometric. A learned potential (PET-OMat) chose its cut and starting positions, from which r²SCAN+rVV10 relaxed it, with its middle held.", "The remaining notes are on the crystal's structure and ground state.", "The gap in r²SCAN+rVV10 is typically 20 to 30% too narrow, by our tests."], "caution": "Some of these results are doubtful; see the notes after them.", "structure": {"cell": {"a": 9.239, "b": 9.784, "c": 5.455}, "sites": [["K", "2a", 0, 0, -0.0121], ["Al", "4c", 0.143, 0.3916, 0.0412], ["H", "2b", 0, 0.5, 0.3631], ["H", "4c", 0.0153, 0.7354, 0.3512], ["H", "4c", 0.1501, 0.2217, 0.3891], ["H", "4c", 0.2091, 0.8759, 0.4342], ["H", "4c", 0.2381, 0.5325, 0.4114], ["P", "4c", 0.1466, 0.6744, 0.7867], ["O", "2b", 0, 0.5, 0.1868], ["O", "4c", 0.0195, 0.3294, 0.8025], ["O", "4c", 0.0753, 0.2425, 0.2644], ["O", "4c", 0.1854, 0.7045, 0.5169], ["O", "4c", 0.2141, 0.5361, 0.8564], ["O", "4c", 0.202, 0.7867, 0.9573], ["O", "4c", 0.2288, 0.9519, 0.3199]], "relaxed_in": "r²SCAN+rVV10", "starting_structure": "a calculated one from the Materials Project", "slab": {"atoms": 162, "thickness_A": 12.5, "surface_cell": {"a": 5.45, "b": 21.64, "gamma": 90.0}}}, "values": {"mean_surface_energy_J_per_m2": null, "ionisation_energy_eV": null, "electron_affinity_eV": null}, "ground_state": {"method": "r²SCAN+rVV10", "program": "dft", "energy_above_hull_meV_per_atom": 0, "magnetic_order": "none"}, "notes_on_the_results": {"notes": ["More than 3.5 Å below the face, neighbouring atoms move 1.8 Å against each other as the slab relaxes, so it may no longer be a piece of this crystal. So its figures are unreliable, and none is given as a value.", "The cut breaks 9.3 K–O (2.76 to 3.38 Å) and 4.2 Al–O (1.82 to 1.87 Å) bonds per nm², besides 5.1 H···O (1.68 to 1.84 Å) hydrogen bonds, for the two new faces together."], "on_the_method": {"known_error": "None applies, since it gives no value."}}, "run_times": {"this_property": ["The learned potential PET-OMat, first guess at the structure, which DFT may not use (54 atoms): 15 s on 4 vCPUs (AMD EPYC).", "The learned potential PET-OMat, screening and relaxations of candidate slabs, 6 runs: from 12 s (at most 128 atoms) to 28 min (at most 200 atoms, 7 faces) on 16 vCPUs (AMD EPYC), summing to 68 min.", "r²SCAN+rVV10 relaxation in a fixed cell, 5 runs (cell with vacuum): from 72 s (108 atoms, 6 k-points, 17 steps) to 3.2 min (108 atoms, 6 k-points, 14 steps) on 16 vCPUs, summing to 9.4 min.", "r²SCAN+rVV10 single point, 17 runs: from 6 s (54 atoms, 32 k-points) to 17 min (270 atoms, 30 k-points, cell with vacuum) on 16 vCPUs, summing to 39 min.", "r²SCAN+rVV10 single point with band energies, 3 runs: from 13 s (54 atoms, 16 k-points, bands at 1 k-point) to 3.2 min (162 atoms, 12 k-points, bands at 22 k-points, cell with vacuum) on 16 vCPUs (Intel Xeon), summing to 6.6 min.", "r²SCAN+rVV10 single point with band energies (54 atoms, 12 k-points, bands at 1 k-point): 37 s on 4 vCPUs (Intel Xeon).", "HSE06 single point, 3 runs: from 27 s (54 atoms, 12 k-points) to 4.0 min (108 atoms, 6 k-points, cell with vacuum) on 16 vCPUs, summing to 5.5 min.", "Together these used 34 vCPU-hours.", "These runs were for 4 cuts of its faces together."]}}